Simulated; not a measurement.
{"formula": "La2MoO6", "space_group": "I4_1/acd", "property": "point defect", "of": {"defect": "O vacancy", "site": ["O", "16e", 0.2439, 0, 0.25]}, "method": {"name": "HSE06 supercell at one k-point, with the atoms held where r²SCAN left them after a search in PBEsol, and corrected for its size", "program": "VASP 6.6.1, with our DFT code for the band gap and the permittivities, and pydefect 0.10.1 for the correction", "known_error": "Seven anion vacancies' levels were 0.5 eV from measured ones on average."}, "notes": ["In such a compound of Mo, HSE06's gap may be too wide as well as too narrow, and the levels' depths err with it.", "The remaining notes are on the crystal's structure and ground state.", "In a wide-gap oxide of Ti, V, Nb, Ta, Mo or W, the gap in r²SCAN is typically 0 to 15% below the measured edge of absorption, by our tests."], "caution": "Some of these results are doubtful; see the notes after them.", "structure": {"origin_choice": 2, "cell": {"a": 5.8, "c": 32.116}, "sites": [["La", "16d", 0, 0.25, 0.0385], ["Mo", "8a", 0, 0.25, 0.375], ["O", "16e", 0.2439, 0, 0.25], ["O", "32g", 0.1667, 0.0816, 0.8398]], "relaxed_in": "r²SCAN", "starting_structure": "a calculated one from the Materials Project"}, "values": {"host_band_gap_eV": 4.0, "stable_charges": [2, 1, 0], "further_charges_may_be_stable": true, "transition_levels": [{"charges": "+2/+1", "above_valence_band_eV": 3.34, "below_conduction_band_eV": 0.66}, {"charges": "+1/0", "above_valence_band_eV": null, "below_conduction_band_eV": null}]}, "ground_state": {"method": "r²SCAN", "program": "our DFT code", "energy_above_hull_meV_per_atom": 0, "magnetic_order": "none"}, "notes_on_the_results": {"notes": ["Charges from +2 to 0 were calculated, in a supercell of 144 atoms whose images lie 11.6 Å apart. There, at one mean-value k-point, away from Γ, VASP relaxed six defect structures with PBEsol, and then, with r²SCAN, the best at each charge that the defect held. A relaxation stops, often at its first step in the second functional, once it is predicted to gain under 4 meV more in the first or 8 meV in the second, and that gain is counted. One that runs out of steps may have up to 50 meV left. The size correction (after Kumagai and Oba) uses a static permittivity of 13.6 to 15.5 by axis. Of two sites it is on the one that is lowest at a charge of +2, by 0.39 eV in PBEsol. Its other charges were started only there, and on another site its levels may differ.", "VASP then ran HSE06 on two of the defect's structures and on the perfect cell, with the atoms held. Those are the states that were stable in r²SCAN or might become so, and the hybrid hasn't tested any other charge. The valence-band top is the perfect cell's highest level, moved by r²SCAN's step from its k-point to the true top, and the gap of 4.0 eV is HSE06's by our DFT code.", "As the Fermi level rises through the gap, the defect's charge goes from +2 to +1, then 0. (+2/+1) lies 3.34 eV above the valence-band top and 0.66 eV below the conduction-band bottom. (+1/0) isn't settled: at a charge of 0, a further electron may well be held like the one before it, but this method can't show by how much. It isn't known whether the defect can turn negative.", "Counting from the valence-band top, the study from r²SCAN's energies, in the same gap, has (+2/+1) at 2.84 eV; (+1/0) not settled. That study's energy at a charge of +1 isn't plain r²SCAN's, whose self-interaction tends to spread a carrier. The trapped electron's energy is taken from its orbital, as calculated in the same structure without that carrier.", "At a charge of +2, its 4 nearest La (at first 2.37 to 2.42 Å away) move about 0.2 Å outwards. At a charge of +1, with one unpaired electron and 83% of the atoms' spin on one Mo, its 4 nearest La (at first 2.37 to 2.42 Å away) move about 0.2 Å outwards.", "With self-interaction taken out, the study in r²SCAN traps an electron 1.16 eV from the conduction-band bottom, at a charge of +1. Methods can differ by half an eV or more on such a carrier, even on one structure."]}, "run_times": {"this_property": ["Our DFT code, r²SCAN single point (36 atoms, 25 k-points): 23 s on 4 vCPUs (AMD EPYC).", "Our DFT code, HSE06 single point with band energies (36 atoms, 25 k-points, bands at 3 k-points): 5.9 min on 16 vCPUs (AMD EPYC).", "Our DFT code, r²SCAN single point with band energies (36 atoms, 49 k-points, bands at 4 k-points): 15 s on 16 vCPUs (AMD EPYC).", "Our DFT code, r²SCAN DFPT Γ-point phonons, permittivity and Born charges with their ground state (36 atoms, 25 k-points, further k-points of its own for the field's response): 2.3 min on 16 vCPUs (AMD EPYC).", "pydefect, finite-size charge corrections, 15 runs: 2 to 5 s each on 4 vCPUs, summing to 46 s.", "Its runs, timed or not, include those on the perfect crystal, and the semilocal search for the defect's structures."]}}